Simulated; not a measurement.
{"reaction": "[SiF₃(OH)₃]²⁻ + HF ⇌ [SiF₄(OH)₂]²⁻ + H₂O", "what": "Exchange of hydroxide, oxide or water for HF, to give Si(IV) with 4 × fluoride, at a net charge of −2", "ligand": {"name": "fluoride", "as_a_neutral_molecule": "HF", "SMILES_without_its_movable_protons,_and_with_its_donors_numbered": "[F-:1]"}, "about": "An equilibrium in water at 25 °C and infinite dilution, of the sort that decides what wet etches, cleans and polishes dissolve and keep in solution. A complex here has one central atom, and is given in its lowest form found, with whatever number of bound waters that has. Ions and ligands are crossed to fill series, so many of these species would really precipitate, polymerise or react further, or form too slowly to be seen, and none of that is considered.", "series": ["Exchange of hydroxide, oxide or water for HF, to give M(IV) with 4 × fluoride, at a net charge of −2", "Exchange of hydroxide, oxide or water for L, with a charge of 0, to give Si(IV) with 4 × L, at a net charge of −2", "Exchange of hydroxide, oxide or water for HF, to give Si(IV) with n × fluoride, at a net charge of −2", "Exchange of hydroxide, oxide or water for HF, to give Si(IV) with 4 × fluoride, at a net charge of q"], "method": {"solvent": "There are two models of the water, both inside a continuum. The fuller one gives each solute 12 explicit outer waters, beyond any that are bound to its centre. The other has no outer waters. The continuum has no hydrogen bonds, and hydrates small or highly charged ions too weakly, so without outer waters a reaction that neutralises charge is often too favourable by many powers of ten.", "structures": "The learned potential OrbMol-v2, with a cheap continuum and corrections from DFT, searched the number of bound waters, the donors, the protons' places, the shape and the conformation. The lowest forms were then relaxed in B3LYP-D4 by PySCF, in C-PCM water with SMD's radii, with def2-SVP on H to F, def2-TZVP on heavier atoms (less the main groups' f functions), and diffuse functions on N, chalcogens and halogens. They were ranked by their free energy in ωB97M-V, the main method, less 8 kJ/mol for each bound water, which is our estimate of its gain from outer waters. The lowest was given outer waters, as were any close second and any likely form with one or two more bound waters, which may last only among outer ones. The lowest of those was then taken, by that method and the potential's vibrations, or by DFT's own where those were in doubt. It's used in every method. The model with no outer waters uses the form from which that cluster was begun, which needn't be its own lowest. Except under its clusters, a species is described below as it is with no outer waters.", "outer_waters": "The learned potential searched about 250 arrangements of the outer waters on that form, and B3LYP-D4 relaxed the whole of the likeliest cluster in which the solute keeps its protons and ligands. Its vibrations are from one-sided differences of DFT's forces, less the potential's estimate of their anharmonic error. A solute X has the chemical potential of X(H₂O)₁₂, less that of (H₂O)₁₂ at a twelfth of the liquid's concentration. One minimum so stands for the liquid's many arrangements. Bound waters may come off as it relaxes, which leaves more than 12 outer ones, and those further ones are subtracted at water's own chemical potential. The solute's conformation isn't searched again among the waters, so it may keep an inner hydrogen bond that they would really open. A free ligand, or an ion with only water's ligands, usually has the mean of two or three independent searches. Any CCSD(T) value with outer waters is ωB97M-V's, plus what CCSD(T) changes in the reaction without them, in which each proton is for this counted as H₃O⁺ less H₂O. There is none if a species has another form among the waters.", "free_energies": "All methods share the terms for nuclear motion: a rigid rotor with B3LYP-D4's unscaled harmonic vibrations, from differences of its forces, with Grimme's free-rotor entropy for modes under about 100 cm⁻¹. Small imaginary wavenumbers, which waters' nearly free turns often give, count as real. The terms include the spin's multiplicity and the symmetry number, which for a complex and its clusters is that of its donors on the nearest ideal polyhedron, halved if it's chiral and its ligand isn't. A linear complex has the whole molecule's, if that is larger. Other forms, conformers and orbital degeneracy aren't counted. Solutes are at 1 mol/L, and water is the pure liquid.", "energies": "Final energies are single points by PySCF, in the def2-TZVPD basis with density fitting, in SMD's continuum of water at 25 °C, with SMD18's radii for Br and I and at least 2 Å for each metal. Elements past Kr have def2's scalar-relativistic core potentials, and there is no other relativity, no spin–orbit coupling and no counterpoise correction. The second continuum is C-PCM, with 1.2 times the van der Waals radii (1.32 Å for H, and at least 2.4 Å for metals) and no surface tensions. The values in a vacuum are on the same structures. There most ions with two or more negative charges don't bind their last electrons, which only the basis holds in. CCSD(T) is a composite estimate of its basis limit in a vacuum, with ωB97M-V's solvation energy added: Hartree–Fock in quadruple zeta, MP2's correlation extrapolated from triple and quadruple zeta (both by PySCF), and Psi4's DLPNO-CCSD(T) less its local MP2 in triple zeta, with its normal cut-offs, but for a tight one on pairs and looser ones on triples. The bases are jun-cc-pV(n+d)Z for H, B to F and Al to Cl, cc-pwCVnZ for the d block, and aug-cc-pwCVnZ less its highest diffuse shell for the heavier p block, with core potentials from Cu on. The d block's outer cores and the heavier p block's d shells are correlated, and other cores are frozen. On 14 small reactions of ours, the local approximation was 0.014 eV (0.6% of their mean size) from canonical CCSD(T) on average, and at most 0.04 eV (3%), and bound every complex a little too weakly. ωB97M-V was repeated in def2-QZVPPD, as a check of the basis. Psi4 repeated ωB97M-V as a second code, with PCMSolver's IEF-PCM on the same spheres, in the median of five tilings. It began from PySCF's orbitals in a small basis, and took from PySCF SMD's surface tensions and any core potentials' integrals.", "water": "With outer waters, a water molecule's chemical potential is the step from (H₂O)₁₂ to (H₂O)₁₃, by the means of about 16 searches of each. Without them, it's that of one molecule in the continuum, at 55.34 mol/L.", "properties": "Charges, spins and Wiberg's bond orders are of ωB97M-V's orbitals in SMD, in intrinsic atomic orbitals that are built on the free atoms' Hartree–Fock orbitals. The frontier levels are that calculation's too, where the lowest empty one is often a diffuse state, and the dipole is about the centre of mass.", "tests": "Of 464 species that were searched again with twice the starts, 13 came out over 14 kJ/mol lower with outer waters, which is 2.5 powers of ten in a constant, and 13 as much higher. The largest fall was 25 kJ/mol. Of 925 searches of outer waters on ions that had several, 1 ended over 25 kJ/mol above their middle one, or the lower of two. Such a stray is left out, but wouldn't be noticed in a complex with a ligand, which nearly always has only one. In 189 reactions with no outer waters, ωB97M-V/def2-QZVPPD was 2.9 kJ/mol from the main method on average (4.2% of their free energies' mean size). In 189 reactions with no outer waters, ωB97M-V by Psi4 was 0.9 kJ/mol from the main method on average (1.3% of their free energies' mean size).", "runs": "The runs below include those on rival forms, whose warnings needn't apply to the forms that are used."}, "results": [{"model": "with 12 outer waters", "equation": "[SiF₃(OH)₃]²⁻ + HF ⇌ [SiF₄(OH)₂]²⁻ + H₂O", "known_error": "We found too few measured constants of this sort to check it. As a rough guide, this is the check of our binding constants. Against 553 binding constants that were measured, or follow from measured constants, ωB97M-V's values with 12 outer waters were 2.5 powers of ten off on average (50% of their mean size), with a mean error of +1.8.", "scatter": "Independent searches of one solute's outer waters scatter by about 6 kJ/mol, which here is a standard deviation of about 1.5 in the value.", "log₁₀ K of exchange": {"ωB97M-V": 6.6, "PBE0-D3(BJ)": 6.4, "r²SCAN-D4": 5.0, "CCSD(T)": 6.6}, "agreement": "The 4 methods agree in sign, and span 1.6, or 24% of ωB97M-V's value. They share the structures and the model of the water, whose errors aren't in that spread."}, {"model": "with no outer waters", "equation": "[SiF₃(OH)₃]²⁻ + HF ⇌ [SiF₄(OH)₂]²⁻ + H₂O", "known_error": "We found too few measured constants of this sort to check it. As a rough guide, this is the check of our binding constants. Against 553 binding constants that were measured, or follow from measured constants, ωB97M-V's values with no outer waters were 9.3 powers of ten off on average (185% of their mean size), with a mean error of +9.3.", "log₁₀ K of exchange": {"ωB97M-V": 12.1, "PBE0-D3(BJ)": 12.1, "r²SCAN-D4": 12.5, "LC-ωPBE-D3(BJ)": 12.2, "CCSD(T)": 12.1}, "agreement": "The 5 methods agree in sign, and span 0.4, or 3% of ωB97M-V's value. They share the structures and the model of the water, whose errors aren't in that spread.", "in_another_continuum": {"ωB97M-V in C-PCM": 12.6}, "repeats": {"ωB97M-V": 12.1, "ωB97M-V/def2-QZVPPD": 12.14, "ωB97M-V by Psi4": 12.02}}], "free_energy's_parts_kJ_per_mol": {"ωB97M-V energy in a vacuum": -78.8, "ωB97M-V SMD solvation": -0.4, "B3LYP-D4 nuclear motion, with spin and symmetry": 10.2, "total with no outer waters": -69.1, "ωB97M-V change to the model with outer waters": 31.4, "total with 12 outer waters": -37.7}, "species": [{"species": "[SiF₃(OH)₃]²⁻", "spin": "singlet", "coordination_number": 6, "shape": "octahedral", "opposite_each_other": ["F and F", "F and OH", "OH and OH"], "bonds_to_the_centre": [{"donor": "F", "B3LYP-D4_lengths_Å": [1.741, 1.744, 1.762], "ωB97M-V_bond_orders": [0.47, 0.46, 0.45]}, {"donor": "OH", "B3LYP-D4_lengths_Å": [1.767, 1.781, 1.782], "ωB97M-V_bond_orders": [0.57, 0.55, 0.56]}], "ωB97M-V_charges_e": {"Si": 1.91, "F, on average": -0.68, "OH, on average": -0.62}, "most_positive_proton": {"on": "O", "ωB97M-V_charge_e": 0.373, "B3LYP-D4_bond_length_Å": 0.966}, "ωB97M-V_levels_eV": {"highest filled": -9.761, "lowest empty": 0.957}, "ωB97M-V_dipole_D": 3.35, "ωB97M-V_SMD_solvation_energy_kJ_per_mol": -929.2, "CCSD_T1_diagnostic": 0.0133, "B3LYP-D4_zero_point_energy_kJ_per_mol": 128.2, "symmetry_number": 2, "searched": {"relaxations by the learned potential": 352, "constitutions ranked by DFT": 4, "forms that DFT began to relax": 8}, "its_clusters_with_outer_waters": [{"hydrogen_bonds_given_to_the_outer_waters": 2, "hydrogen_bonds_taken_from_them": 9, "ωB97M-V_charge_on_them_e": -0.6, "B3LYP-D4_bonds_to_the_centre_Å": {"F": [1.732, 1.732, 1.742], "OH": [1.765, 1.771, 1.791]}, "ωB97M-V_chemical_potential_less_that_with_no_outer_waters_kJ_per_mol": -37.8}]}, {"species": "HF", "spin": "singlet", "most_positive_proton": {"on": "F", "ωB97M-V_charge_e": 0.511, "B3LYP-D4_bond_length_Å": 0.936}, "ωB97M-V_most_negative_donor's_charge_e": -0.51, "ωB97M-V_levels_eV": {"highest filled": -14.327, "lowest empty": 2.126}, "ωB97M-V_dipole_D": 2.17, "ωB97M-V_SMD_solvation_energy_kJ_per_mol": -17.9, "CCSD_T1_diagnostic": 0.01, "B3LYP-D4_zero_point_energy_kJ_per_mol": 23.4, "symmetry_number": 1, "searched": {"relaxations by the learned potential": 88, "constitutions ranked by DFT": 1, "forms that DFT began to relax": 1}, "its_clusters_with_outer_waters": [{"hydrogen_bonds_given_to_the_outer_waters": 1, "hydrogen_bonds_taken_from_them": 2, "ωB97M-V_charge_on_them_e": 0.17, "ωB97M-V_chemical_potential_less_that_with_no_outer_waters_kJ_per_mol": -12.1}, {"hydrogen_bonds_given_to_the_outer_waters": 1, "hydrogen_bonds_taken_from_them": 1, "ωB97M-V_charge_on_them_e": 0.16, "ωB97M-V_chemical_potential_less_that_with_no_outer_waters_kJ_per_mol": -9.1}, {"hydrogen_bonds_given_to_the_outer_waters": 1, "hydrogen_bonds_taken_from_them": 2, "ωB97M-V_charge_on_them_e": 0.17, "ωB97M-V_chemical_potential_less_that_with_no_outer_waters_kJ_per_mol": -8.6}]}, {"species": "[SiF₄(OH)₂]²⁻", "spin": "singlet", "coordination_number": 6, "shape": "octahedral", "opposite_each_other": ["F and F", "F and OH", "F and OH"], "bonds_to_the_centre": [{"donor": "F", "B3LYP-D4_lengths_Å": [1.727, 1.728, 1.742, 1.744], "ωB97M-V_bond_orders": [0.48, 0.47, 0.48, 0.47]}, {"donor": "OH", "B3LYP-D4_lengths_Å": [1.768, 1.769], "ωB97M-V_bond_orders": [0.56, 0.56]}], "ωB97M-V_charges_e": {"Si": 1.94, "F, on average": -0.68, "OH, on average": -0.62}, "most_positive_proton": {"on": "O", "ωB97M-V_charge_e": 0.375, "B3LYP-D4_bond_length_Å": 0.966}, "ωB97M-V_levels_eV": {"highest filled": -9.844, "lowest empty": 0.996}, "ωB97M-V_dipole_D": 3.06, "ωB97M-V_SMD_solvation_energy_kJ_per_mol": -916.8, "CCSD_T1_diagnostic": 0.0129, "B3LYP-D4_zero_point_energy_kJ_per_mol": 98.9, "symmetry_number": 2, "searched": {"relaxations by the learned potential": 352, "constitutions ranked by DFT": 4, "forms that DFT began to relax": 7}, "B3LYP-D4_harmonic_wavenumbers_cm⁻¹": "192 239 244 254 291 369 381 387 410 425 431 444 456 597 614 641 658 911 927 3835 3836", "B3LYP-D4_atoms_Å": "Si 0.000 0.000 0.000; F -1.034 1.025 0.957; F -0.552 0.854 -1.396; F -1.318 -1.108 -0.147; F 1.261 1.186 0.216; O 0.542 -0.873 1.439; O 1.014 -0.965 -1.083; H 1.253 -0.384 1.872; H 1.477 -1.633 -0.562", "its_clusters_with_outer_waters": [{"hydrogen_bonds_given_to_the_outer_waters": 1, "hydrogen_bonds_taken_from_them": 7, "ωB97M-V_charge_on_them_e": -0.46, "B3LYP-D4_bonds_to_the_centre_Å": {"F": [1.708, 1.708, 1.732, 1.754], "OH": [1.757, 1.78]}, "ωB97M-V_chemical_potential_less_that_with_no_outer_waters_kJ_per_mol": -25.4}], "the_first_cluster's_B3LYP-D4_atoms_Å": "Si 0.000 0.000 0.000; F -1.312 0.961 0.521; F -0.581 0.153 -1.624; F -1.039 -1.401 0.193; F 0.951 1.401 -0.222; O 0.568 -0.216 1.648; O 1.284 -1.038 -0.663; H 1.470 0.150 1.788; H 1.723 -1.559 0.024; O -0.469 -4.036 0.658; H 0.082 -4.404 -0.071; H -0.696 -3.126 0.373; O -3.682 -1.388 0.940; H -3.662 -1.013 1.849; H -2.750 -1.342 0.645; O -0.948 0.535 3.696; H -0.503 0.151 4.466; H -0.389 0.261 2.910; O -3.539 -0.285 3.509; H -3.675 -0.964 4.187; H -2.588 -0.015 3.604; O 1.156 -2.725 2.503; H 0.638 -3.318 1.911; H 0.870 -1.815 2.225; O 1.081 -5.013 -1.434; H 1.076 -4.180 -1.973; H 2.002 -5.124 -1.154; O 4.295 1.795 -0.119; H 3.964 1.223 -0.858; H 5.261 1.736 -0.167; O 3.207 0.206 -2.052; H 2.486 -0.253 -1.535; H 3.792 -0.505 -2.353; O 3.263 0.449 2.092; H 3.645 0.941 1.329; H 3.511 -0.490 1.933; O 0.866 -2.648 -2.743; H 1.559 -2.423 -3.381; H 0.997 -2.014 -1.981; O -0.960 2.560 -2.789; H -1.732 2.427 -3.358; H -0.825 1.692 -2.350; O 3.714 -2.297 1.690; H 2.790 -2.555 1.950; H 3.777 -2.501 0.745"}], "run_times": ["a search by a learned potential (OrbMol-v2, with a cheap continuum), with single points by B3LYP-D4 in C-PCM water in PySCF, 4 runs (2 to 10 atoms): 18 to 99 s each on 8 vCPUs (AMD EPYC).", "relaxation of the likeliest forms by B3LYP-D4 in C-PCM water, in PySCF, 4 runs (2 to 10 atoms): 16 to 201 s each on 4 vCPUs (AMD EPYC).", "a search by a learned potential (OrbMol-v2, with a cheap continuum), with single points and forces by B3LYP-D4 in C-PCM water in PySCF, 2 runs (9 to 10 atoms): 68 to 85 s each on 8 vCPUs (AMD EPYC, Intel Xeon).", "vibrations by B3LYP-D4 in C-PCM water, in PySCF, 4 runs (2 to 10 atoms): 5 to 187 s each on 4 vCPUs (AMD EPYC).", "def2-TZVPD single points in PySCF, in four functionals in SMD water, and in ωB97M-V also in C-PCM and a vacuum, 9 runs (2 to 10 atoms): 9 to 147 s each on 4 vCPUs (AMD EPYC).", "a search of outer waters by a learned potential (OrbMol-v2, with a cheap continuum), 5 runs (38 to 46 atoms): 374 to 816 s each on 32 vCPUs (AMD EPYC, Intel Xeon).", "relaxation with outer waters by B3LYP-D4 in C-PCM water, in PySCF, 5 runs (38 to 46 atoms): 313 to 835 s each on 16 vCPUs (AMD EPYC, Intel Xeon).", "vibrations with outer waters by B3LYP-D4 in C-PCM water, in PySCF, 6 runs (38 to 46 atoms): 856 to 2,133 s each on 32 vCPUs (AMD EPYC, Intel Xeon).", "def2-TZVPD single points in PySCF, in three functionals in SMD water, 2 runs (45 to 46 atoms): 639 to 753 s each on 16 vCPUs (AMD EPYC, Intel Xeon).", "def2-TZVPD single points in PySCF, in three functionals in SMD water, 3 runs (38 atoms): 551 to 857 s each on 8 vCPUs (AMD EPYC, Intel Xeon).", "ωB97M-V/def2-QZVPPD single point in SMD water, in PySCF, 4 runs (2 to 10 atoms): 7 to 79 s each on 4 vCPUs (AMD EPYC, Intel Xeon)."]}